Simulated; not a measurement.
{"formula": "IrSi3", "space_group": "P6_3mc", "property": "formation and cohesive energy", "units": {"formation energy": "eV per atom", "cohesive energy": "eV per atom"}, "notes": ["These energies are for 0 K, without zero-point motion, and without spin–orbit coupling unless their method names it.", "The starting structure is a calculated one from the Materials Project, with 8 atoms in the primitive cell.", "Each ground state has the lowest of a few collinear magnetic orders, which needn't be the real crystal's.", "A method without structure_from relaxed the crystal itself. Its time sums all of its runs on this crystal, with any search of magnetic orders. A method with structure_from starts from that ground state, whose runs its time leaves out, and so does one with relaxed_again_from, which then relaxes the crystal by its own method. Runs on elements and free atoms, which many crystals share, are mostly left out too. Machines differ, so like runs' times can differ severalfold. K-points are counted before symmetry."], "calculated": {"the local density approximation": [{"method": "LDA", "program": "our DFT code", "notes": ["Its PAW files were made for PBE, and in tests two programs' LDA formation energies typically differed by 0.01 eV per atom, and by 0.02 in oxides."], "values": {"formation energy": 0.031}, "magnetic_order": "none", "vCPU_hours": 0.21, "longest_run": "Our DFT code, LDA single point (16 atoms, 192 k-points, spin-polarised, light settings): 20 s on 16 vCPUs (Intel Xeon)"}], "GGAs": [{"method": "AM05", "program": "VASP 6.6.1", "values": {"formation energy": -0.003}, "magnetic_order": "none"}, {"method": "BLYP", "program": "our DFT code", "values": {"formation energy": 0.253}, "magnetic_order": "none", "vCPU_hours": 0.22, "longest_run": "Our DFT code, BLYP single point (16 atoms, 192 k-points, spin-polarised, light settings): 20 s on 4 vCPUs (AMD EPYC)"}, {"method": "PBE", "program": "our DFT code", "values": {"formation energy": 0.08}, "magnetic_order": "none", "vCPU_hours": 0.15, "longest_run": "Our DFT code, PBE single point (16 atoms, 192 k-points, spin-polarised, light settings): 17 s on 4 vCPUs (AMD EPYC)"}, {"method": "PBEsol", "program": "our DFT code", "values": {"formation energy": 0.023}, "magnetic_order": "none", "vCPU_hours": 0.26, "longest_run": "Our DFT code, PBEsol single point (16 atoms, 192 k-points, spin-polarised, light settings): 32 s on 16 vCPUs (Intel Xeon)"}, {"method": "revPBE", "program": "our DFT code", "values": {"formation energy": 0.093}, "magnetic_order": "none", "vCPU_hours": 0.2, "longest_run": "Our DFT code, revPBE single point (16 atoms, 192 k-points, spin-polarised, light settings): 18 s on 4 vCPUs (AMD EPYC)"}, {"method": "RPBE", "program": "our DFT code", "values": {"formation energy": 0.098}, "magnetic_order": "none", "vCPU_hours": 0.2, "longest_run": "Our DFT code, RPBE single point (16 atoms, 192 k-points, spin-polarised, light settings): 20 s on 4 vCPUs (AMD EPYC)"}], "GGAs with dispersion forces": [{"method": "BEEF-vdW", "program": "VASP 6.6.1", "values": {"formation energy": 0.131}, "magnetic_order": "none"}, {"method": "optB86b-vdW", "program": "VASP 6.6.1", "values": {"formation energy": 0.127}, "magnetic_order": "none"}, {"method": "optB88-vdW", "program": "VASP 6.6.1", "values": {"formation energy": 0.194}, "magnetic_order": "none"}, {"method": "PBE+D3", "program": "our DFT code", "values": {"formation energy": 0.033}, "magnetic_order": "none", "vCPU_hours": 0.16, "longest_run": "Our DFT code, PBE+D3 single point (16 atoms, 192 k-points, spin-polarised, light settings): 17 s on 4 vCPUs (AMD EPYC)"}, {"method": "rev-vdW-DF2", "program": "VASP 6.6.1", "values": {"formation energy": 0.127}, "magnetic_order": "none"}, {"method": "revPBE+D3", "program": "our DFT code", "values": {"formation energy": -0.011}, "magnetic_order": "none", "vCPU_hours": 0.16, "longest_run": "Our DFT code, revPBE+D3 single point (16 atoms, 192 k-points, spin-polarised, light settings): 16 s on 4 vCPUs (AMD EPYC)"}, {"method": "rVV10", "program": "VASP 6.6.1", "values": {"formation energy": 0.177}, "magnetic_order": "none"}, {"method": "vdW-DF-cx", "program": "VASP 6.6.1", "values": {"formation energy": 0.09}, "magnetic_order": "none"}, {"method": "vdW-DF2", "program": "VASP 6.6.1", "values": {"formation energy": 0.321}, "magnetic_order": "none"}, {"method": "vdW-DF3-opt2", "program": "VASP 6.6.1", "values": {"formation energy": 0.122}, "magnetic_order": "none"}], "meta-GGAs": [{"method": "LAK", "program": "VASP 6.6.1", "values": {"formation energy": 0.173}, "magnetic_order": "none"}, {"method": "MS2", "program": "VASP 6.6.1", "values": {"formation energy": 0.293}, "magnetic_order": "none"}, {"method": "OFR2", "program": "VASP 6.6.1", "notes": ["In our tests this functional took one or more elements, which it isn't run on, to energies that seem too low by over 0.1 eV per atom. A compound could do the same."], "values": {"formation energy": 0.111}, "magnetic_order": "none"}, {"method": "revTPSS", "program": "VASP 6.6.1", "notes": ["In our tests this functional took one or more elements, which it isn't run on, to energies that seem too low by over 0.1 eV per atom. A compound could do the same."], "values": {"formation energy": 0.037}, "magnetic_order": "none"}, {"method": "r²SCAN", "program": "our DFT code", "values": {"formation energy": 0.092, "cohesive energy": 5.19}, "magnetic_order": "none", "vCPU_hours": 0.36, "longest_run": "Our DFT code, r²SCAN single point (16 atoms, 192 k-points, spin-polarised, light settings): 15 s on 16 vCPUs (Intel Xeon)"}, {"method": "r²SCAN", "program": "VASP 6.6.1", "values": {"formation energy": 0.097, "cohesive energy": 5.18}, "magnetic_order": "none"}, {"method": "r²SCAN+D3", "program": "our DFT code", "values": {"formation energy": 0.069}, "magnetic_order": "none", "vCPU_hours": 0.31, "longest_run": "Our DFT code, r²SCAN+D3 single point with band energies (8 atoms, 567 k-points, bands at 162 k-points): 14 s on 4 vCPUs (AMD EPYC)"}, {"method": "r²SCAN+D4", "program": "our DFT code", "values": {"formation energy": 0.077}, "magnetic_order": "none", "vCPU_hours": 0.43, "longest_run": "Our DFT code, r²SCAN+D4 single point (16 atoms, 192 k-points, spin-polarised, light settings): 39 s on 16 vCPUs (Intel Xeon)"}, {"method": "r²SCAN+rVV10", "program": "our DFT code", "values": {"formation energy": 0.097, "cohesive energy": 5.41}, "magnetic_order": "none", "vCPU_hours": 0.38, "longest_run": "Our DFT code, r²SCAN+rVV10 relaxation (8 atoms, 384 k-points, 6 steps): 15 s on 16 vCPUs (Intel Xeon)"}, {"method": "SCAN", "program": "VASP 6.6.1", "values": {"formation energy": 0.096}, "magnetic_order": "none"}, {"method": "r²SCAN+rVV10, corrected for spin–orbit coupling", "program": "our DFT code", "structure_from": "r²SCAN+rVV10", "spin_orbit_shift_from": {"formation energy": "r²SCAN+rVV10+SOC in our DFT code"}, "values": {"formation energy": 0.102}, "vCPU_hours": 0.053, "longest_run": "Our DFT code, r²SCAN+rVV10+SOC single point with density of states (8 atoms, 180 k-points, 1,440-point k-mesh for the density of states): 12 s on 16 vCPUs (AMD EPYC)"}, {"method": "r²SCAN, corrected for spin–orbit coupling", "program": "our DFT code", "structure_from": "r²SCAN", "spin_orbit_shift_from": {"formation energy": "r²SCAN+SOC in our DFT code"}, "values": {"formation energy": 0.096}, "vCPU_hours": 0.071, "longest_run": "Our DFT code, r²SCAN+SOC single point with density of states (8 atoms, 180 k-points, 1,440-point k-mesh for the density of states): 16 s on 16 vCPUs (AMD EPYC)"}], "hybrid functionals": [{"method": "B3LYP", "program": "our DFT code", "values": {"formation energy": 0.245}, "magnetic_order": "none", "vCPU_hours": 1.6, "longest_run": "Our DFT code, B3LYP relaxation (8 atoms, 108 k-points, 7 steps): 1.8 min on 16 vCPUs (AMD EPYC)"}, {"method": "HSE06", "program": "our DFT code", "values": {"formation energy": 0.073}, "magnetic_order": "ferromagnetic, too faint to trust", "vCPU_hours": 2.5, "longest_run": "Our DFT code, HSE06 single point (8 atoms, 108 k-points, spin-polarised): 2.2 min on 16 vCPUs (Intel Xeon)"}, {"method": "HSE06+D3", "program": "our DFT code", "values": {"formation energy": 0.015}, "magnetic_order": "none", "vCPU_hours": 4.6, "longest_run": "Our DFT code, HSE06+D3 relaxation (8 atoms, 108 k-points, spin-polarised, 6 steps): 4.2 min on 16 vCPUs (Intel Xeon)"}, {"method": "HSEsol", "program": "our DFT code", "values": {"formation energy": 0.038}, "magnetic_order": "none", "vCPU_hours": 4.7, "longest_run": "Our DFT code, HSEsol relaxation (8 atoms, 108 k-points, spin-polarised, 6 steps): 8.0 min on 16 vCPUs (Intel Xeon)"}, {"method": "PBE0", "program": "our DFT code", "values": {"formation energy": 0.074}, "magnetic_order": "none", "vCPU_hours": 4.0, "longest_run": "Our DFT code, PBE0 relaxation (8 atoms, 108 k-points, spin-polarised, 6 steps): 4.2 min on 16 vCPUs (AMD EPYC)"}, {"method": "r²SCAN0", "program": "our DFT code", "values": {"formation energy": 0.041}, "magnetic_order": "none", "vCPU_hours": 2.3, "longest_run": "Our DFT code, r²SCAN0 relaxation (8 atoms, 108 k-points, 7 steps): 3.8 min on 16 vCPUs (Intel Xeon)"}, {"method": "r²SCANh", "program": "our DFT code", "values": {"formation energy": 0.073}, "magnetic_order": "ferromagnetic, too faint to trust", "vCPU_hours": 3.3, "longest_run": "Our DFT code, r²SCANh relaxation (8 atoms, 108 k-points, spin-polarised, 5 steps): 5.4 min on 16 vCPUs (Intel Xeon)"}, {"method": "HSE06, corrected for spin–orbit coupling", "program": "our DFT code", "structure_from": "HSE06", "spin_orbit_shift_from": {"formation energy": "r²SCAN+SOC in our DFT code"}, "values": {"formation energy": 0.077}, "vCPU_hours": 0.04, "longest_run": "Our DFT code, r²SCAN+SOC single point with density of states (8 atoms, 180 k-points, 1,440-point k-mesh for the density of states): 9 s on 16 vCPUs (AMD EPYC)"}]}}